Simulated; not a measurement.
{"title": "Solution and diffusion of N in amorphous Ru₈₀P₂₀", "host": "amorphous Ru₈₀P₂₀", "guest": "N", "method": "Plane-wave PAW DFT in VASP 6.6.1, as means over periodic cells of 100 to 120 atoms that learned potentials quenched. The learned potential PET-MAD-S 1.6 mapped the guest's sites and hops. r²SCAN chose among them, and relaxed the lowest site and the highest saddle. PBEsol and RPBE are single points on those structures, scaled to their own volumes of the host, and may themselves prefer others. The searches, relaxations and vibrations used 400 eV, the k-point (¼, ¼, ¼), Gaussian smearing of 0.15 eV and, for most elements, cheaper PAW files. The final single points used 500 eV, a shifted 2×2×2 mesh and smearing of 0.1 eV, extrapolated to none, with the files N_GW_new, P_h, Ru_pv. Atoms were moved without spin. r²SCAN's final run was repeated from starting moments for the glass alone, and for another structure if that or a rough test of its own gained over 0.01 eV. The lower counts, and the other methods have no spin. r²SCAN favours moments, so a few μB in a cell needn't mean that the real glass is magnetic. The potential's own forces on the glass alone were subtracted from it, and we added weak springs against the glass's rearrangements, which it puts too low. Sites and tops were ranked by DFT's single points, less the potential's estimate of their further relaxation, and it also chose the steps of DFT's relaxations. The highest saddle was converged on DFT's forces, has a negative curvature along its mode, and was relaxed to both sides. The energies of the other sites and tops are r²SCAN's single points at structures that the potential relaxed, and so are too high, and can lie over the converged saddle. The chain's neighbours and jumps are all the potential's, and its sample of places is spread evenly over the potential's ranking.", "lab_check": "This sort of case hasn't been checked against measurements. For H in metallic glasses, the same calculation mostly gave barriers that were too high, by 30 to 80%, and too low a D.", "known_errors": "Six cells with H, O or F were repeated in r²SCAN in four ways: on a 3×3×3 mesh, at 600 eV with more exact PAW files, relaxed on the final settings, and in a second program (our DFT code). The activation energy of diffusion moved by at most 0.08 eV or 6%, and the solution energy by at most 0.03 eV or 14% for H, and 0.11 eV or 3% for O and F. The search can err by more. A harder map, from another seed, changed neither energy in three cells with H. In six with O or F it left the solution energy alone, and changed the activation energy by −7 to +3%, or once by −13% through a fall of the glass's own. In three with Cl it moved the solution energy by −0.9 to +0.2 eV (up to 70%), and the activation energy by −8 to +39%. Relaxing four more sites in DFT gave a lower total energy in 2 of 12 cells with O or F, by 8 and 24% of the activation energy, perhaps through falls of the glass's own. No other guest had these tests. They came before a further search, with the guest in each host atom's place, which a cell names if it had it. Between the cells of one glass, the activation energy of diffusion has a standard deviation of about 15%. The solution energy's is 0.06 eV for H in alloys and 0.2 eV in nitrides and carbides (of a typical 0.4 eV), 0.2 to 0.3 eV for N, O and F (about 10%), 0.3 to 0.4 eV for B, C and Cl (35 to 50%), and 0.2, 0.45 and 0.7 eV for He, S and Ar (about 20%). Br's is 0.7 eV, as large as its typical value. A smaller difference between two hosts may be chance.", "the_host": {"cells": "3 periodic cells with no surface, chosen from four or five for a low energy and no strong Bragg peak, though so small a cell can be partly ordered or demixed. Learned potentials quenched them from the melt (NEP89, under 1 GPa, at about 2 and 40 K/ps). The learned PET-MAD-S 1.6 annealed each briefly and kept whichever of 500 or more local disturbances, swaps of unlike atoms among them, lowered it, and r²SCAN relaxed it to about zero stress, in our DFT code, which also gave its density and modulus. Such a glass can still settle further, and a deposited film can be more porous, less pure or crystalline.", "atoms_in_a_cell": {"P": 20, "Ru": 80}, "density_g_cm3": 10.66, "rough_bulk_modulus_GPa": 290.0}, "definitions": "The guest is one added, neutral atom in a cell of fixed size. No atom is taken out, so a slow reaction with the film could end lower. Its solution energy is that of the lowest site found, over the glass and one atom's share of N₂ gas, in the same method. The activation energy of permeation is that of the highest saddle on the lowest chain of hops found that repeats without end, in whichever direction is easiest, from the same zero, and can be negative. That of diffusion is the difference of the two. Both are for a dilute guest that has found the lowest site, with no pores, surfaces or other guests, and none of the three includes vibrations. A chain restores the glass once in each period, so any easier way that leaves it changed, as by trading places with its atoms, is missed. Sites at which the potential shows that the glass has had a fall of its own aren't used. Where DFT still finds that the glass's moves at the site or the saddle lower it without the guest, that energy counts from the lower glass. The guest's own damage can hide such a fall, and none is taken out of the total energies of the chain and the other places. Vibrations are the guest's own, harmonic, with the host held, and at the saddle the two highest count. All three can be real there, since the unstable mode also moves the host. A zero-point term is to be added to its energy. D can be off by several orders of magnitude, and by most when cold. It's the chain's mean squared jump times the quantum harmonic rate from the lowest site over the highest saddle, with no tunnelling, no other sites filled and no other saddles. Its mean over the cells is geometric. A partial volume comes from the rise in pressure and the host's rough bulk modulus, and so does the estimated change at a relaxed volume, which isn't included in any value. Neighbours are at most 15% farther than the nearest atom, or 28% once each distance is divided by the sum of the two covalent radii. atoms_near gives the x, y and z from the guest, in Å, of the atoms within 3.4 Å. Charges are Bader's.", "means_over_the_cells": {"solution_energy_eV": {"r²SCAN": 0.42, "PBEsol": 0.14, "RPBE": 0.82}, "activation_energy_of_permeation_eV": {"r²SCAN": 1.75, "PBEsol": 1.51, "RPBE": 2.01}, "activation_energy_of_diffusion_eV": {"r²SCAN": 1.33, "PBEsol": 1.37, "RPBE": 1.19}, "zero-point_terms_eV": {"r²SCAN": {"solution_energy": 0.03, "activation_energy_of_permeation": 0.01, "activation_energy_of_diffusion": -0.02}}, "log10_of_D_in_m²_per_s": {"25 °C": {"r²SCAN": -29.0, "PBEsol": -29.8, "RPBE": -26.7, "spread": 3.1}, "100 °C": {"r²SCAN": -24.5, "PBEsol": -25.1, "RPBE": -22.7, "spread": 2.5}, "400 °C": {"r²SCAN": -16.6, "PBEsol": -16.9, "RPBE": -15.5, "spread": 1.4}}, "log10_of_the_ideal_gas's_pressure_in_bar_that_half_fills_the_lowest_site": {"25 °C": {"r²SCAN": 23.5, "PBEsol": 14.0, "RPBE": 37.0, "spread": 23.0}, "100 °C": {"r²SCAN": 20.6, "PBEsol": 13.1, "RPBE": 31.5, "spread": 18.4}, "400 °C": {"r²SCAN": 15.5, "PBEsol": 11.3, "RPBE": 21.5, "spread": 10.2}}}, "methods_agree_on_the_sign_of": {"solution_energy": true, "activation_energy_of_permeation": true}, "methods'_spread_as_a_%_of_the_activation_energy_of_diffusion": 14, "by_cell": {"cell 1": {"search": "On the potential, 220 starts, 100 shakes of the lower sites and 309 rough paths gave sites at 192 places over 1 Å apart, and 19 saddles. No saddles were found to join 1 of the paths that were refined, which count by their highest points. In its further search for the lowest site, 813 starts had the guest in a host atom's place, and that atom in a hole beside it.", "solution_energy_eV": {"r²SCAN": 0.35, "PBEsol": 0.09, "RPBE": 0.77}, "activation_energy_of_permeation_eV": {"r²SCAN": 1.81, "PBEsol": 1.64, "RPBE": 2.06}, "activation_energy_of_diffusion_eV": {"r²SCAN": 1.46, "PBEsol": 1.55, "RPBE": 1.29}, "r²SCAN": {"lowest_site": {"neighbours_Å": "Ru 1.94, Ru 1.97, Ru 2.00, Ru 2.02", "charge_e": -0.96, "cell's_moment_μB": {"with_the_guest": 0.0, "glass_alone": 0.0}, "wavenumbers_per_cm": "484, 587, 607", "partial_volume_Å³": 6.7, "estimated_change_at_a_relaxed_volume_eV": -0.07, "host's_largest_move_Å": "Ru 0.44", "without_the_guest": "the glass relaxes back", "atoms_near": "Ru -1.93 -0.05 0.08; Ru -0.04 0.09 -1.97; Ru 0.10 -1.88 0.68; Ru -0.16 1.57 1.26; Ru 1.85 1.69 -0.44; Ru 2.03 0.17 1.76; Ru -1.36 2.43 -1.20; P 2.71 -1.37 0.01; Ru -1.60 -2.29 -1.45; P 0.51 -1.25 2.90; Ru 1.38 -2.42 -1.66; P -2.06 0.70 2.47; Ru 2.60 0.00 -2.08"}, "highest_saddle": {"neighbours_Å": "Ru 1.87, Ru 1.89, Ru 1.95, Ru 2.00", "charge_e": -0.97, "cell's_moment_μB": {"with_the_guest": 0.0, "glass_alone": 0.0}, "wavenumbers_per_cm": "269, 557, 840", "partial_volume_Å³": 10.8, "estimated_change_at_a_relaxed_volume_eV": -0.14, "host's_largest_move_Å": "Ru 0.53", "without_the_guest": "the glass relaxes back", "atoms_near": "Ru 0.53 -1.67 -0.63; Ru -0.85 0.90 1.43; Ru 1.16 0.92 -1.27; Ru -1.44 0.60 -1.25; Ru 2.23 -0.20 1.21; Ru -1.68 -1.73 1.11; Ru -0.44 2.95 -0.27; Ru 0.81 -2.58 1.81; Ru 0.42 -0.37 3.21; Ru 1.30 2.15 2.11; Ru 0.10 -0.23 -3.28; P 2.83 -1.76 -0.52"}, "total_energies_over_the_lowest_site's_on_the_searches'_settings_eV": {"an_even_sample_of_the_places": [["5 Ru", 0.75], ["4 Ru", 0.74], ["1 P, 3 Ru", 1.12], ["4 Ru", 1.16], ["4 Ru", 1.7], ["1 P, 3 Ru", 1.62], ["4 Ru", 1.75], ["1 P, 4 Ru", 2.09], ["1 P, 4 Ru", 2.18], ["1 P, 3 Ru", 2.33]], "one_period_of_the_chain": [{"from": "5 Ru", "site_eV": 0.75, "jump_Å": 1.5, "through": "4 Ru", "converged_saddle_eV": 1.43}, {"from": "4 Ru", "site_eV": 0.89, "jump_Å": 1.2, "through": "5 Ru", "top_eV": 0.86}, {"from": "5 Ru", "site_eV": 0.66, "jump_Å": 1.8, "through": "4 Ru", "top_eV": 1.31}, {"from": "4 Ru", "site_eV": 0.37, "jump_Å": 1.2, "through": "5 Ru", "top_eV": 0.44}, {"from": "5 Ru", "site_eV": 0.48, "jump_Å": 0.9, "through": "6 Ru", "top_eV": 0.8}, {"from": "6 Ru", "site_eV": 0.26, "jump_Å": 1.1, "through": "5 Ru", "top_eV": 0.97}, {"from": "4 Ru", "site_eV": 0.72, "jump_Å": 1.3, "saddle": "none on the potential"}, {"from": "5 Ru", "site_eV": 1.44, "jump_Å": 0.6, "through": "5 Ru", "top_eV": 1.5}, {"from": "1 P, 4 Ru", "site_eV": 0.91, "jump_Å": 2.2, "through": "5 Ru", "top_eV": 1.05}, {"from": "5 Ru", "site_eV": 0.43, "jump_Å": 1.5, "through": "5 Ru", "top_eV": 0.98}, {"from": "4 Ru", "site_eV": 0.78, "jump_Å": 1.2, "through": "5 Ru", "top_eV": 1.04}, {"from": "4 Ru", "site_eV": 0.8, "jump_Å": 1.0, "through": "5 Ru", "top_eV": 0.9}, {"from": "4 Ru", "site_eV": 0.91, "jump_Å": 1.0, "through": "3 Ru", "top_eV": 1.58}, {"from": "4 Ru", "site_eV": 1.32, "jump_Å": 0.7, "through": "4 Ru", "top_eV": 1.33}, {"from": "5 Ru", "site_eV": 1.19, "jump_Å": 0.2, "through": "5 Ru", "top_eV": 1.38}, {"from": "5 Ru", "site_eV": 0.9, "jump_Å": 1.7, "through": "6 Ru", "top_eV": 1.33}]}}}, "cell 2": {"search": "On the potential, 220 starts, 100 shakes of the lower sites and 678 rough paths gave sites at 195 places over 1 Å apart, and 73 saddles. No saddles were found to join 13 of the paths that were refined, which count by their highest points. In its further search for the lowest site, 811 starts had the guest in a host atom's place, and that atom in a hole beside it.", "solution_energy_eV": {"r²SCAN": 0.62, "PBEsol": 0.32, "RPBE": 0.99}, "activation_energy_of_permeation_eV": {"r²SCAN": 1.72, "PBEsol": 1.34, "RPBE": 1.96}, "activation_energy_of_diffusion_eV": {"r²SCAN": 1.1, "PBEsol": 1.01, "RPBE": 0.97}, "r²SCAN": {"lowest_site": {"neighbours_Å": "Ru 1.94, Ru 1.95, Ru 1.97, Ru 2.05, Ru 2.17", "charge_e": -0.99, "cell's_moment_μB": {"with_the_guest": 0.0, "glass_alone": 0.0}, "wavenumbers_per_cm": "452, 490, 713", "partial_volume_Å³": 6.8, "estimated_change_at_a_relaxed_volume_eV": -0.06, "host's_largest_move_Å": "Ru 0.32", "without_the_guest": "the glass relaxes back", "atoms_near": "Ru 0.23 -1.93 0.03; Ru 1.29 1.28 -0.70; Ru -1.30 0.77 -1.26; Ru -0.62 1.50 1.25; Ru 1.53 -0.17 1.52; P -1.02 -0.12 2.77; Ru 2.78 -0.95 -0.65; P -2.86 -0.89 -0.78; Ru -0.95 -1.76 -2.37; Ru 0.41 0.48 -3.21; Ru -3.19 0.83 0.85"}, "highest_saddle": {"neighbours_Å": "Ru 1.92, Ru 1.92, Ru 1.99, Ru 2.31, Ru 2.45", "charge_e": -0.93, "cell's_moment_μB": {"with_the_guest": 0.0, "glass_alone": 0.0}, "wavenumbers_per_cm": "253i, 603, 646", "partial_volume_Å³": 7.1, "estimated_change_at_a_relaxed_volume_eV": -0.07, "host's_largest_move_Å": "P 0.29", "without_the_guest": "the glass relaxes back", "atoms_near": "Ru 0.85 1.56 -0.73; Ru 0.47 -1.38 -1.26; Ru -1.41 -0.26 1.37; Ru 0.97 0.93 1.87; Ru -1.97 1.28 -0.70; P -0.68 2.38 0.97; Ru 2.59 -0.57 0.31; P 0.76 -1.31 2.34; Ru -2.27 -1.66 -0.68; Ru -1.41 -0.25 -2.70"}, "total_energies_over_the_lowest_site's_on_the_searches'_settings_eV": {"an_even_sample_of_the_places": [["5 Ru", 0.51], ["1 P, 3 Ru", 0.59], ["4 Ru", 0.66], ["5 Ru", 0.87], ["5 Ru", 0.75], ["5 Ru", 0.96], ["1 P, 4 Ru", 1.38], ["1 P, 4 Ru", 1.47], ["1 P, 4 Ru", 1.83], ["4 Ru", 1.92]], "one_period_of_the_chain": [{"from": "6 Ru", "site_eV": 0.51, "jump_Å": 1.6, "through": "5 Ru", "converged_saddle_eV": 1.04}, {"from": "5 Ru", "site_eV": 0.89, "jump_Å": 0.4, "through": "5 Ru", "top_eV": 0.89}, {"from": "5 Ru", "site_eV": 0.78, "jump_Å": 0.9, "through": "5 Ru", "top_eV": 0.73}, {"from": "5 Ru", "site_eV": 0.8, "jump_Å": 1.2, "through": "4 Ru", "top_eV": 1.19}, {"from": "4 Ru", "site_eV": 0.97, "jump_Å": 1.2, "through": "5 Ru", "top_eV": 1.19}, {"from": "4 Ru", "site_eV": 0.36, "jump_Å": 1.0, "through": "4 Ru", "top_eV": 1.01}, {"from": "5 Ru", "site_eV": 1.0, "jump_Å": 2.8, "through": "3 Ru", "rough_path's_top_eV": 1.06}, {"from": "5 Ru", "site_eV": 0.68, "jump_Å": 0.2, "through": "5 Ru", "top_eV": 0.7}, {"from": "5 Ru", "site_eV": 0.65, "jump_Å": 0.6, "through": "5 Ru", "top_eV": 0.78}, {"from": "4 Ru", "site_eV": 0.53, "jump_Å": 1.4, "through": "4 Ru", "rough_path's_top_eV": 0.85}, {"from": "5 Ru", "site_eV": 0.71, "jump_Å": 1.5, "through": "5 Ru", "top_eV": 0.8}, {"from": "5 Ru", "site_eV": 0.75, "jump_Å": 0.2, "through": "5 Ru", "top_eV": 0.68}, {"from": "5 Ru", "site_eV": 0.67, "jump_Å": 1.6, "through": "4 Ru", "top_eV": 1.03}, {"from": "4 Ru", "site_eV": 0.86, "jump_Å": 1.5, "through": "5 Ru", "top_eV": 1.02}, {"from": "5 Ru", "site_eV": 0.56, "jump_Å": 1.6, "through": "5 Ru", "top_eV": 1.13}, {"from": "6 Ru", "site_eV": 0.36, "jump_Å": 1.6, "through": "5 Ru", "top_eV": 1.11}, {"from": "4 Ru", "site_eV": 0.54, "jump_Å": 1.3, "through": "3 Ru", "top_eV": 1.01}, {"from": "4 Ru", "site_eV": 0.75, "jump_Å": 1.5, "through": "5 Ru", "top_eV": 1.02}]}}}, "cell 3": {"search": "On the potential, 220 starts, 100 shakes of the lower sites and 383 rough paths gave sites at 186 places over 1 Å apart, and 29 saddles. No saddles were found to join 3 of the paths that were refined, which count by their highest points. In its further search for the lowest site, 833 starts had the guest in a host atom's place, and that atom in a hole beside it.", "solution_energy_eV": {"r²SCAN": 0.29, "PBEsol": 0.01, "RPBE": 0.71}, "activation_energy_of_permeation_eV": {"r²SCAN": 1.71, "PBEsol": 1.55, "RPBE": 2.01}, "activation_energy_of_diffusion_eV": {"r²SCAN": 1.41, "PBEsol": 1.54, "RPBE": 1.3}, "r²SCAN": {"lowest_site": {"neighbours_Å": "Ru 1.91, Ru 1.91, Ru 1.95, Ru 1.99", "charge_e": -0.94, "cell's_moment_μB": {"with_the_guest": 0.0, "glass_alone": 0.0}, "wavenumbers_per_cm": "457, 554, 747", "partial_volume_Å³": 6.1, "estimated_change_at_a_relaxed_volume_eV": -0.06, "host's_largest_move_Å": "Ru 0.54", "without_the_guest": "the glass relaxes back", "atoms_near": "Ru -0.96 -1.33 -0.98; Ru 0.84 -0.38 1.68; Ru 0.63 1.17 -1.43; Ru -1.75 0.88 0.31; Ru 2.70 -0.28 -0.29; Ru 1.83 1.97 0.89; Ru -0.02 -3.00 0.87; Ru -0.55 3.12 -0.07; Ru -0.40 2.05 2.40; Ru 1.63 -2.57 -1.20; P 2.46 -2.09 1.06"}, "highest_saddle": {"neighbours_Å": "Ru 1.87, Ru 1.89, Ru 1.93", "charge_e": -0.95, "cell's_moment_μB": {"with_the_guest": 0.0, "glass_alone": 0.0}, "wavenumbers_per_cm": "330i, 559, 815", "partial_volume_Å³": 10.3, "estimated_change_at_a_relaxed_volume_eV": -0.12, "host's_largest_move_Å": "Ru 0.56", "without_the_guest": "the glass relaxes back", "atoms_near": "Ru 0.98 -0.77 -1.40; Ru -1.47 -0.68 0.99; Ru 0.52 1.76 -0.58; Ru -1.89 0.17 -1.50; Ru 1.64 0.33 1.88; P -0.90 2.00 1.38; Ru -0.25 -2.88 -0.68; Ru 1.97 -2.25 0.98; P 2.55 0.88 -1.73; Ru 0.25 0.86 -3.26"}, "total_energies_over_the_lowest_site's_on_the_searches'_settings_eV": {"an_even_sample_of_the_places": [["5 Ru", 0.83], ["4 Ru", 1.28], ["4 Ru", 1.06], ["1 P, 3 Ru", 1.32], ["4 Ru", 1.42], ["4 Ru", 1.54], ["1 P, 4 Ru", 1.64], ["4 Ru", 1.66], ["1 P, 4 Ru", 1.64], ["1 P, 4 Ru", 2.42]], "one_period_of_the_chain": [{"from": "4 Ru", "site_eV": 0.89, "jump_Å": 1.7, "through": "3 Ru", "converged_saddle_eV": 1.45}, {"from": "4 Ru", "site_eV": 0.7, "jump_Å": 1.1, "through": "5 Ru", "top_eV": 1.05}, {"from": "5 Ru", "site_eV": 0.85, "jump_Å": 1.1, "through": "5 Ru", "top_eV": 1.31}, {"from": "4 Ru", "site_eV": 1.04, "jump_Å": 1.3, "through": "4 Ru", "top_eV": 1.31}, {"from": "5 Ru", "site_eV": 0.75, "jump_Å": 1.1, "through": "5 Ru", "top_eV": 1.01}, {"from": "4 Ru", "site_eV": 0.59, "jump_Å": 1.7, "through": "6 Ru", "rough_path's_top_eV": 0.96}, {"from": "4 Ru", "site_eV": 0.86, "jump_Å": 2.4, "through": "4 Ru", "rough_path's_top_eV": 1.45}, {"from": "5 Ru", "site_eV": 0.61, "jump_Å": 1.0, "through": "4 Ru", "top_eV": 1.18}, {"from": "5 Ru", "site_eV": 0.98, "jump_Å": 1.9, "through": "4 Ru", "converged_saddle_eV": 1.24}, {"from": "5 Ru", "site_eV": 0.67, "jump_Å": 1.7, "through": "5 Ru", "converged_saddle_eV": 1.42}, {"from": "4 Ru", "site_eV": 0.8, "jump_Å": 0.8, "through": "4 Ru", "top_eV": 1.03}, {"from": "4 Ru", "site_eV": 0.8, "jump_Å": 1.0, "through": "4 Ru", "top_eV": 0.86}, {"from": "4 Ru", "site_eV": 0.58, "jump_Å": 1.5, "through": "5 Ru", "top_eV": 1.23}, {"from": "5 Ru", "site_eV": 1.33, "jump_Å": 0.5, "through": "4 Ru", "top_eV": 1.21}, {"from": "4 Ru", "site_eV": 1.25, "jump_Å": 1.2, "through": "5 Ru", "top_eV": 1.48}]}}}}, "run_times": ["r²SCAN relaxation of the glass alone, in VASP, 3 runs (100 atoms): 416 to 530 s each on 16 vCPUs (Intel Xeon).", "a map of the guest's sites and hops on the learned potential PET-MAD-S 1.6, 3 runs (101 atoms): 2,597 to 6,629 s each on 32 vCPUs (Intel Xeon).", "r²SCAN single points, relaxations and vibrations at the guest's sites, in VASP, 6 runs (101 atoms): 821 to 3,251 s each on 32 vCPUs (AMD EPYC, Intel Xeon).", "final r²SCAN single point without spin, in VASP, 9 runs (100 to 101 atoms): 1,100 to 2,088 s each on 32 vCPUs (AMD EPYC, Intel Xeon).", "final r²SCAN single point with spin, in VASP, 3 runs (100 atoms): 2,387 to 4,649 s each on 32 vCPUs (AMD EPYC).", "r²SCAN single points with and without spin, in VASP, 6 runs (101 atoms): 687 to 2,147 s each on 16 vCPUs (AMD EPYC, Intel Xeon).", "final PBEsol single point without spin, in VASP, 9 runs (100 to 101 atoms): 413 to 569 s each on 32 vCPUs (AMD EPYC, Intel Xeon).", "final RPBE single point without spin, in VASP, 9 runs (100 to 101 atoms): 385 to 735 s each on 32 vCPUs (AMD EPYC, Intel Xeon).", "r²SCAN relaxation of the glass with its guest taken out, in VASP, 6 runs (100 atoms): 694 to 1,204 s each on 16 vCPUs (AMD EPYC).", "r²SCAN single points, saddles and vibrations along the guest's chains of hops, in VASP, 3 runs (101 atoms): 5,320 to 8,570 s each on 32 vCPUs (AMD EPYC, Intel Xeon).", "the guest in the host's atoms' places, on the learned potential PET-MAD-S 1.6, 3 runs (101 atoms): 1,216 to 1,577 s each on 32 vCPUs (AMD EPYC, Intel Xeon).", "r²SCAN single points of the guest's gas or crystal, in VASP (2 atoms): 238 s on 16 vCPUs (Intel Xeon).", "PBEsol single points of the guest's gas or crystal, in VASP (2 atoms): 214 s on 16 vCPUs (AMD EPYC).", "RPBE single points of the guest's gas or crystal, in VASP (2 atoms): 328 s on 16 vCPUs (AMD EPYC)."]}